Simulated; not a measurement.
{"material": "amorphous Al₇₆Y₁₄Hf₁₀ oxynitride with 44% N", "family": "amorphous high-κ oxides", "design": {"base": "Al", "second": "Hf", "second_percent": 10, "third": "Y", "third_percent": 14, "fourth": null, "fourth_percent": 0, "nitrogen": 44}, "nominal_atomic_percent": {"Al": 33.47, "Hf": 4.4, "N": 24.62, "O": 31.34, "Y": 6.17}, "method": "One cell of this glass, which learned potentials quenched from the melt and DFT then relaxed. One cell's values scatter about the glass's. Springs kept the hot anions from pairing. So fast a quench leaves more disorder than a real glass has, and the composition may really crystallise or unmix. VASP then calculated the cells in r²SCAN+rVV10 at one k-point, without spin. A cell counts as relaxed if no force is over 0.15 eV/Å. A learned potential proposes how the ions follow a strain or a field, and directions in which it slides are pinned. That can leave one cell's modulus a fifth too high. The moduli are Voigt's averages, an upper bound. Neighbours are counted within 1.32 times the cation's usual distance to its three nearest anions, and their means are over the cations. The mean bond length averages each kind of bond's median. The formation energy is from the elements' crystals and molecules, whose runs had their own cutoff and k-meshes, with no correction. The electrons' responses are plain r²SCAN's. The spectrum is of independent electrons on a finer mesh, with the empty bands raised by HSE06's shift. Tauc's line is fitted where α is 30,000 to 200,000 per cm, and no gap is given where it ends well below the cells' lowest transitions. The index is at 633 nm, from ε∞ in a finite field, with that spectrum's dispersion.", "check_against_measurements": {"summary": "Against measurements on dense films and bulk glasses of oxides and oxynitrides, this method's mean error, and its root-mean-square error in a change, were: density 1% low and 5% (45 cases); Young's modulus 18% low and 21% (29 cases); index 1% high and 3% (34 cases); dielectric constant κ 3% low and 37% (76 cases); Tauc gap 13% low and 23% (31 cases, and 1 with no value). Over amorphous materials of all sorts, they were 1% high and 2% for 50 bond lengths, and 1% high and 13% for 53 coordination numbers. No formation energy or thermal conductivity was compared.", "properties": {"density": {"bar": "met", "least_change_taken_as_resolved": "12%"}, "Young's modulus": {"bar": "missed, with an error in a change of 21% (23% among films), against a bar of 11% and 64% for predicting no change", "least_change_taken_as_resolved": "26%"}, "refractive index": {"bar": "missed, with an error in a change of 4.1% among films, against a bar of 3.5% and 19% for predicting no change", "least_change_taken_as_resolved": "7%"}, "dielectric constant κ": {"bar": "missed, with an error in a change of 37% (45% among films), against a bar of 15% and 90% for predicting no change", "least_change_taken_as_resolved": "57%"}, "Tauc gap": {"bar": "missed, with an error in a change of 23%, against a bar of 9% and 39% for predicting no change", "least_change_taken_as_resolved": "26%"}, "mean bond length": {"bar": "missed, with an error in a change of 2.7% among films, against a bar of 2% and 22% for predicting no change", "least_change_taken_as_resolved": "4%"}, "mean coordination number": {"bar": "missed, with an error in a change of 13% (15% among films), against a bar of 10% and 69% for predicting no change", "least_change_taken_as_resolved": "17%"}}}, "atoms_in_the_cell": {"Al": 33, "Hf": 5, "N": 25, "O": 31, "Y": 6}, "density_g_per_cm3": 4.454, "youngs_modulus_gpa": 172.686, "mean_coordination": 4.636, "mean_bond_length_angstrom": 1.99, "formation_energy_ev_per_atom": -2.475, "static_dielectric_constant": 15.726, "refractive_index": 2.026, "tauc_gap_ev": 4.036, "bulk_modulus_gpa": 129.764, "shear_modulus_gpa": 67.55, "electronic_dielectric_constant": 3.959, "hse06_gap_between_levels_at_gamma_ev": 3.837, "failures": [], "structure_from_the_learned_potential": {"cubic_cell_side_angstrom": 10.586, "positions_angstrom": {"Al": [[7.21, 6.984, 8.519], [5.704, 7.1, 1.248], [8.381, 5.394, 2.152], [3.044, 6.461, 4.431], [0.46, 2.503, 3.258], [7.437, 8.608, 6.322], [0.151, 5.709, 3.728], [2.887, 5.486, 0.491], [7.147, 1.077, 6.699], [9.484, 0.471, 4.919], [5.422, 4.922, 9.598], [0.296, 4.622, 0.906], [6.2, 4.052, 1.824], [4.113, 3.442, 7.566], [4.948, 6.366, 6.873], [9.446, 3.335, 5.875], [4.926, 4.189, 4.551], [0.911, 4.173, 8.177], [4.62, 9.07, 3.271], [0.994, 10.144, 10.023], [9.095, 7.961, 4.2], [6.237, 6.73, 4.039], [6.921, 4.59, 6.676], [10.092, 10.345, 1.924], [9.654, 6.042, 6.777], [4.352, 7.534, 9.822], [2.561, 0.436, 2.231], [8.4, 2.133, 1.617], [6.081, 2.075, 9.55], [5.342, 1.434, 2.535], [2.124, 6.886, 7.407], [3.071, 3.44, 2.863], [5.157, 10.058, 0.499]], "Hf": [[4.136, 1.176, 5.241], [7.299, 9.974, 3.194], [10.273, 8.869, 7.639], [8.27, 10.575, 9.631], [0.968, 1.218, 7.369]], "N": [[5.989, 5.446, 5.294], [5.25, 0.12, 3.816], [5.018, 3.145, 2.991], [2.595, 0.46, 6.189], [10.456, 10.486, 6.305], [5.795, 8.92, 1.812], [9.392, 6.711, 2.881], [9.287, 7.786, 6.113], [8.164, 5.448, 7.782], [7.206, 8.284, 4.398], [9.68, 9.711, 3.636], [10.279, 2.95, 7.479], [1.454, 7.098, 3.89], [5.398, 4.728, 7.77], [6.203, 3.583, 0.023], [0.646, 5.903, 7.76], [6.043, 6.689, 10.002], [6.109, 7.761, 7.231], [6.518, 5.876, 2.335], [1.658, 8.606, 7.082], [3.798, 6.984, 0.955], [0.396, 4.203, 2.683], [1.234, 10.278, 1.224], [8.797, 9.643, 0.829], [2.244, 1.861, 3.315]], "O": [[0.653, 8.444, 9.793], [8.557, 8.141, 8.994], [1.215, 6.117, 0.677], [2.78, 3.894, 1.239], [10.121, 2.152, 4.741], [8.682, 1.837, 10.517], [9.184, 5.198, 0.487], [7.738, 0.554, 4.99], [9.888, 4.99, 5.289], [7.924, 3.666, 2.32], [3.285, 6.257, 6.149], [6.278, 0.385, 10.119], [3.63, 7.218, 8.306], [9.914, 1.519, 2.261], [10.246, 0.112, 8.91], [2.127, 0.564, 9.059], [7.013, 1.167, 2.086], [4.343, 3.088, 5.821], [4.126, 0.821, 1.264], [7.366, 1.905, 8.336], [4.17, 9.285, 9.889], [4.513, 7.448, 3.974], [3.603, 4.757, 9.664], [0.656, 3.697, 9.97], [7.848, 10.083, 7.405], [2.359, 3.193, 7.849], [2.903, 9.504, 3.138], [3.358, 4.826, 3.911], [5.395, 0.564, 6.651], [4.515, 2.173, 8.772], [7.677, 3.055, 6.073]], "Y": [[9.56, 7.523, 0.215], [8.782, 3.594, 9.175], [2.798, 2.562, 10.064], [1.885, 7.953, 1.767], [3.712, 9.732, 7.753], [1.399, 9.348, 5.031]]}}, "structure_relaxed_by_dft": {"cubic_cell_side_angstrom": 10.564, "positions_angstrom": {"Al": [[7.181, 7.008, 8.495], [5.68, 7.073, 1.244], [8.375, 5.359, 2.169], [3.046, 6.458, 4.4], [0.464, 2.494, 3.272], [7.414, 8.63, 6.268], [0.151, 5.692, 3.725], [2.871, 5.456, 0.489], [7.144, 1.087, 6.651], [9.474, 0.454, 4.902], [5.409, 4.91, 9.583], [0.295, 4.593, 0.908], [6.188, 4.04, 1.829], [4.102, 3.434, 7.553], [4.921, 6.373, 6.878], [9.429, 3.325, 5.864], [4.926, 4.191, 4.551], [0.911, 4.159, 8.171], [4.611, 9.055, 3.247], [1.024, 10.124, 9.993], [9.092, 7.948, 4.193], [6.236, 6.731, 4.031], [6.906, 4.594, 6.665], [10.087, 10.346, 1.923], [9.633, 6.038, 6.768], [4.326, 7.513, 9.806], [2.566, 0.447, 2.235], [8.381, 2.126, 1.612], [6.073, 2.058, 9.526], [5.337, 1.422, 2.537], [2.122, 6.872, 7.399], [3.083, 3.431, 2.867], [5.114, 10.044, 0.48]], "Hf": [[4.129, 1.198, 5.198], [7.345, 9.902, 3.032], [10.251, 8.845, 7.625], [8.233, 10.536, 9.567], [0.965, 1.224, 7.353]], "N": [[5.989, 5.455, 5.288], [5.226, 0.109, 3.79], [5.014, 3.132, 3.003], [2.598, 0.446, 6.152], [10.433, 10.455, 6.308], [5.774, 8.897, 1.775], [9.381, 6.704, 2.862], [9.264, 7.778, 6.099], [8.14, 5.47, 7.773], [7.213, 8.283, 4.355], [9.731, 9.669, 3.629], [10.249, 2.952, 7.472], [1.443, 7.085, 3.871], [5.394, 4.718, 7.758], [6.186, 3.566, 0.029], [0.64, 5.892, 7.752], [6.026, 6.682, 9.98], [6.082, 7.792, 7.206], [6.516, 5.861, 2.331], [1.662, 8.6, 7.109], [3.783, 6.955, 0.958], [0.358, 4.186, 2.685], [1.234, 10.332, 1.206], [8.698, 9.633, 0.931], [2.253, 1.861, 3.337]], "O": [[0.655, 8.414, 9.907], [8.514, 8.182, 9.007], [1.207, 6.078, 0.667], [2.766, 3.871, 1.246], [10.142, 2.131, 4.772], [8.662, 1.82, 10.491], [9.157, 5.173, 0.493], [7.737, 0.529, 4.963], [9.861, 4.983, 5.283], [7.899, 3.647, 2.333], [3.269, 6.267, 6.121], [6.255, 0.36, 10.077], [3.64, 7.154, 8.288], [9.879, 1.521, 2.287], [10.228, 0.086, 8.913], [2.133, 0.563, 9.014], [6.989, 1.166, 2.065], [4.327, 3.103, 5.815], [4.113, 0.841, 1.246], [7.367, 1.876, 8.324], [4.107, 9.259, 9.874], [4.515, 7.445, 3.966], [3.599, 4.719, 9.649], [0.661, 3.669, 9.959], [7.84, 10.079, 7.395], [2.349, 3.176, 7.826], [2.887, 9.463, 3.09], [3.363, 4.824, 3.898], [5.394, 0.583, 6.613], [4.511, 2.149, 8.741], [7.657, 3.045, 6.07]], "Y": [[9.48, 7.501, 0.26], [8.764, 3.597, 9.169], [2.8, 2.526, 10.057], [1.843, 7.947, 1.718], [3.753, 9.745, 7.714], [1.388, 9.301, 5.015]]}}, "run_times": ["melt and quench on the learned potential PET-MAD-S 1.6 (with VASP's single points, to correct its pressure), 6 runs (100 to 102 atoms): 5,158 to 8,869 s each on 4 vCPUs (AMD EPYC).", "r²SCAN+rVV10 relaxation in VASP, 6 runs (100 to 102 atoms): 303 to 722 s each on 16 vCPUs (AMD EPYC).", "r²SCAN response to a field in VASP, 4 runs (100 to 102 atoms): 1,136 to 1,434 s each on 16 vCPUs (AMD EPYC).", "r²SCAN+rVV10 force constants in VASP, 4 runs (100 to 102 atoms): 553 to 801 s each on 16 vCPUs (AMD EPYC).", "r²SCAN+rVV10 elastic constants in VASP, 6 runs (100 to 102 atoms): 709 to 1,452 s each on 16 vCPUs (AMD EPYC, Intel Xeon).", "HSE06 levels in VASP, 4 runs (100 to 102 atoms): 107 to 227 s each on 16 vCPUs (AMD EPYC, Intel Xeon).", "r²SCAN optical spectrum in VASP, 4 runs (100 to 102 atoms): 586 to 625 s each on 16 vCPUs (AMD EPYC)."]}